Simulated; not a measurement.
{"series": "WS₂ on one layer, antiparallel, on a common lattice", "what_changes": "the lower layer", "about": "These values are gathered from the members' own records, and the series may have further members that aren't given here. A pair of members is compared in the methods that have both. The methods disagree on it if two put it in opposite orders, each by more than any stated margin, and it's otherwise too close to tell if one is within that margin. Signs are counted likewise. A percentage is null where the mean size is within the margin. Agreement between methods doesn't show that they're right.", "quantities": [{"quantity": "the barrier to sliding out of the lower hollow, in meV per cell"}, {"quantity": "the binding energy, in meV/Å²"}, {"quantity": "the spacing in the lower hollow, in Å", "methods_and_checks": ["Plane-wave PAW DFT in VASP, for free-standing layers with static nuclei, each in its method's own structure. Any values in HSE06 or the RPA are instead single points on the r²SCAN+rVV10 structures. Each layer's type of structure is assumed, and it may never have been made in that form. r²SCAN+rVV10's steps are 10% off measured ones in bilayers and 20% in thicker stacks, for BN and dichalcogenides. It puts MoS₂'s above those of WS₂, MoSe₂ and WSe₂, where the one study of all four puts it lowest. Barriers, binding energies and gaps weren't checked against measurements, and the one wall's width that was is 51% too large. "], "members": [{"member": "MoS₂", "r²SCAN+rVV10": 3.13, "LDA": 2.934}, {"member": "WS₂", "r²SCAN+rVV10": 3.137, "LDA": 2.947}], "agreement": {"margin": 0.005, "all methods": {"on_each_member's_sign": {"agree": 2, "disagree": 0}, "on_each_pair's_order": {"agree": 0, "disagree": 0, "too_close_to_tell": 1}}, "LDA against r²SCAN+rVV10": {"on_each_member's_sign": {"agree": 2, "disagree": 0}, "on_each_pair's_order": {"agree": 1, "disagree": 0}, "mean_difference": -0.193, "mean_absolute_difference_as_percent_of_the_mean_size": 6.2, "mean_absolute_difference_in_changes_between_members_as_percent_of_their_mean_size": 85.7}}}, {"quantity": "the gap in the hollow that is lower in r²SCAN+rVV10, in eV", "methods_and_checks": ["Plane-wave PAW DFT in VASP, for free-standing layers with static nuclei, each in its method's own structure. Any values in HSE06 or the RPA are instead single points on the r²SCAN+rVV10 structures. Each layer's type of structure is assumed, and it may never have been made in that form. r²SCAN+rVV10's steps are 10% off measured ones in bilayers and 20% in thicker stacks, for BN and dichalcogenides. It puts MoS₂'s above those of WS₂, MoSe₂ and WSe₂, where the one study of all four puts it lowest. Barriers, binding energies and gaps weren't checked against measurements, and the one wall's width that was is 51% too large. "], "members": [{"member": "MoS₂", "r²SCAN+rVV10": 1.247, "LDA": 1.217, "HSE06": 1.634}, {"member": "WS₂", "r²SCAN+rVV10": 1.55, "LDA": 1.32, "HSE06": 1.946}], "agreement": {"margin": 0.02, "all methods": {"on_each_member's_sign": {"agree": 2, "disagree": 0}, "on_each_pair's_order": {"agree": 1, "disagree": 0}}, "LDA against r²SCAN+rVV10": {"on_each_member's_sign": {"agree": 2, "disagree": 0}, "on_each_pair's_order": {"agree": 1, "disagree": 0}, "mean_difference": -0.13, "mean_absolute_difference_as_percent_of_the_mean_size": 9.3, "mean_absolute_difference_in_changes_between_members_as_percent_of_their_mean_size": 66.0}, "HSE06 against r²SCAN+rVV10": {"on_each_member's_sign": {"agree": 2, "disagree": 0}, "on_each_pair's_order": {"agree": 1, "disagree": 0}, "mean_difference": 0.391, "mean_absolute_difference_as_percent_of_the_mean_size": 28.0, "mean_absolute_difference_in_changes_between_members_as_percent_of_their_mean_size": 3.0}}}]}